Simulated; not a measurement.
{"fragment": "Ti(NH2)I3", "formula": "TiH2NI3", "face": "TiN(100)", "about": "Part of a network of reactions for the thermal atomic layer deposition of TiN on itself. The slab was cut from the crystal at rev-vdW-DF2's lattice (a = 4.230 Å), and is 6.4 Å thick, with its lowest 50% of atoms held and N and Ti outermost. In rev-vdW-DF2 it had the lowest surface energy of 6 endings with the film's own formula, of 6 low-index faces that aren't polar, each in its smallest cell. In rev-vdW-DF2's tests of this slab with Cl, CO and an adatom, a finer k-mesh than the energies' moved an energy of adsorption by up to 0.03 eV (1.4%), a wider cell (where the site was the same) by 0.010 eV (0.5%), and more held layers by 0.12 eV (6.2%), where the percentages are of those energies' mean size. Its low work function can bring the program's warning of density in the vacuum, but 7.5 Å more vacuum moved the energies of NH₃, NH₂ and Br by under 0.001 eV (0.1% of their binding). Vibrations are taken on a rigid slab, so by the reduced mass the stretch of a bond to one of its N, other than H's, can be a quarter or more too low.", "method": "Plane-wave PAW DFT. rev-vdW-DF2 made the structures and vibrations, from starts that learned potentials proposed, and r²SCAN+rVV10, optB88-vdW and RPBE are single points on those structures. optB88-vdW is close kin to rev-vdW-DF2, so their agreement shows little, and RPBE has no dispersion, so it binds large fragments too weakly. A star marks what is adsorbed. Each fragment is alone in its cell on a clean face, where a film that grows is crowded and rough. Energies are electronic, with no zero-point energy unless they say so. The slab is Ti48N48, with its lowest 48 atoms held, in a cell of 1.07 nm² by 25 Å, with a dipole correction. Its k-mesh is 2×2 shifted for structures and 3×3 for energies, which are extrapolated from a Gaussian smearing of 0.2 eV. Each energy had a search for lower electronic states. rev-vdW-DF2's also tested for a magnet, and the other methods have spin only where it found one. Free molecules and solids were relaxed in rev-vdW-DF2 too, in cells and meshes of their own, and each method has one cutoff for them and the slab. Atoms count as bonded within 1.22 times the sum of their covalent radii plus 0.1 Å, and hollows of different stacking aren't told apart. Wavenumbers are with the slab held still, so by the reduced mass the stretch of a bond to one of its atoms is too low, by up to about half where that atom is much the lighter.", "search": "The learned potential PET-MAD relaxed 112 starts, which were made by docking it at random sites. It then tried 96 changes to the lowest. Another learned potential relaxed 144 more starts. DFT relaxed 2 of the proposed structures.", "known_errors": ["Against 9 binding energies of H, O and small molecules on Ru, Rh and Ir, derived from measurements, the mean absolute error was 0.33 eV (29% of the mean size) in rev-vdW-DF2, 0.49 (43%) in r²SCAN+rVV10, 0.33 (29%) in optB88-vdW and 0.29 (25%) in RPBE. In rev-vdW-DF2, all of them were too strong. RPBE's error is mostly that of NH₃ and two alkanes, which it binds too weakly or not at all. In rev-vdW-DF2, 7 differences between them of over 0.2 eV (0.61 on average) were 25% off, and 100% had the right sign. So rev-vdW-DF2 missed our pass mark (0.2 eV and 25%, with differences under 50% off and 85% right in sign). Trends between faces are barely tested. No measured case had a halogen, a precursor or a large ligand, or was on Mo or a compound.", "In all 26 whole reactions that were checked against tabulated enthalpies (of metal halides, carbonyls and RuO₄), all four methods put the way from the gaseous precursor to the film too far uphill, by a mean 1.6 to 1.9 eV a molecule (47% to 57% of the mean size). Their spread doesn't show this error, and how it's shared among the steps is unknown.", "A random 75 early fragments were searched again, about three times as hard and from another seed. In rev-vdW-DF2 that found a state over 0.1 eV lower (3% of a mean formation energy) in 6 of them, by at most 0.8 eV. The larger ones among them had had about 50 to 65 starts on PET-MAD, where later ones have 112."], "first_starts_that_became_something_else_on_PET-MAD": {"Ti(NH2)I2* + I*": 2}, "formation_energy_eV": {"reaction": "Ti(solid) + 3 HI(g) + NH3(g) → Ti(NH2)I3* + 2 H2(g)", "rev-vdW-DF2": -7.82, "r²SCAN+rVV10": -8.6, "optB88-vdW": -8.21, "RPBE": -5.7, "range": "2.90 eV, 38% of their mean size (0.78 eV without RPBE)", "signs": "agree"}, "in_rev-vdW-DF2": {"bonded": "Ti to 1 N and 4 Ti; I to 1 Ti (×3); N to 1 Ti", "bonds_to_the_slab_Å": {"Ti1–N(s)": [1.96], "Ti1–Ti(s)": [2.95, 3.04, 3.04, 3.08], "I2–Ti(s)": [2.93], "I3–Ti(s)": [2.9], "I4–Ti(s)": [2.94], "N5–Ti(s)": [2.16]}, "own_bonds_Å": {"Ti1–I2": 2.77, "Ti1–I3": 2.8, "Ti1–I4": 2.76, "Ti1–N5": 2.06, "N5–H6": 1.02, "N5–H7": 1.02}, "bader_charge_e": -0.67, "bader_charges_e": {"Ti1": 1.58, "I2": -0.56, "I3": -0.57, "I4": -0.56, "N5": -1.26, "H6": 0.35, "H7": 0.35}, "work_function_eV": {"clean": 3.17, "with_it": 4.18}, "d_band_centre_of_the_bonded_atoms_when_clean_eV": 0.79, "largest_move_of_a_slab_atom_Å": 0.19, "wavenumbers_cm-1": "32 44 50 73 76 84 85 96 111 195 217 234 306 360 505 533 657 675 1472 3351 3437", "structure_Å": "Ti1 0.00 0.00 2.07; I2 -2.58 -0.62 2.86; I3 -0.53 2.64 2.84; I4 2.62 0.41 2.86; N5 0.40 -2.02 2.17; H6 1.30 -2.28 2.59; H7 -0.33 -2.60 2.59; Ti(s) -2.17 -0.37 -0.03; Ti(s) -0.44 2.21 -0.03; Ti(s) 2.14 0.49 -0.03; Ti(s) 0.41 -2.07 0.02; N(s) -0.01 0.07 0.12"}, "run_times": ["a search for a fragment's poses with the learned potential PET-MAD (103 atoms): 328 s on 16 vCPUs (AMD EPYC).", "relaxations with a learned potential, and not DFT (103 atoms): 14 s on one shared H100.", "rev-vdW-DF2 relaxation of a slab, 3 runs (96 to 103 atoms): 72 to 285 s each on 16 vCPUs (AMD EPYC, Intel Xeon).", "rev-vdW-DF2 single point on a slab, with a search for lower electronic states, 3 runs (96 to 103 atoms): 53 to 916 s each on 16 vCPUs (AMD EPYC, Intel Xeon).", "r²SCAN+rVV10 single point on a slab, with a search for lower electronic states, 2 runs (96 to 103 atoms): 141 to 645 s each on 16 vCPUs (AMD EPYC, Intel Xeon).", "optB88-vdW single point on a slab, with a search for lower electronic states, 2 runs (96 to 103 atoms): 53 to 223 s each on 16 vCPUs (AMD EPYC, Intel Xeon).", "RPBE single point on a slab, with a search for lower electronic states, 2 runs (96 to 103 atoms): 78 to 125 s each on 16 vCPUs (AMD EPYC, Intel Xeon).", "rev-vdW-DF2 force constants of an adsorbate by finite differences in the DFT code, 2 runs (103 atoms): 429 to 878 s each on 16 vCPUs (Intel Xeon)."]}